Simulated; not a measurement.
{"formula": "C8H3NOS2", "space_group": "P2_1/c", "property": "Bader charges", "method": {"name": "r²SCAN+rVV10, with Bader's analysis of the density", "program": "our DFT code", "known_error": "In our tests on over 100 crystals, our DFT code's and VASP's mean charges of an element differed by 0.01 e in the median, and by about 0.3 e at most, in perchlorates, where our DFT code's match a calculation with all the electrons."}, "notes": ["Sites are numbered by element in the order of the structure's list, and are given only where an element's atoms differ by 0.05 e or more.", "A Bader charge is not an oxidation state: in a salt it's usually smaller, and in an alloy it also counts how the atoms share the space.", "Our own script averages the atoms' charges, and gives any maximum of the density on a bond between two like atoms of a non-metal or metalloid to those atoms.", "The remaining notes are on the crystal's structure and ground state.", "In a crystal of molecules, the gap in r²SCAN+rVV10 was typically 35 to 45% narrower than by G₀W₀ in our tests."], "values": {"mean_charges_e": {"C": 0.2, "H": 0.1, "O": -1.18, "N": -1.27, "S": 0.28}, "charges_of_unlike_sites_e": {"C1": 0.93, "C2": 0.12, "C3": -0.18, "C4": 0.0, "C5": 0.87, "C6": -0.18, "C7": 0.0, "C8": 0.01}, "mean_basin_volumes_Å3": {"C": 10.0, "H": 6.1, "O": 16.8, "N": 23.2, "S": 23.7}}, "structure": {"cell": {"a": 3.779, "b": 14.75, "c": 13.547, "beta": 92.91}, "sites": [["C", "4e", 0.0344, 0.1418, 0.009], ["C", "4e", 0.1095, 0.6675, 0.4003], ["C", "4e", 0.1737, 0.7402, 0.8822], ["C", "4e", 0.181, 0.6027, 0.3286], ["C", "4e", 0.2279, 0.5639, 0.8915], ["C", "4e", 0.3069, 0.7143, 0.7917], ["C", "4e", 0.3126, 0.6301, 0.2395], ["C", "4e", 0.3766, 0.721, 0.2205], ["H", "4e", 0.1334, 0.5317, 0.3439], ["H", "4e", 0.3676, 0.5808, 0.1832], ["H", "4e", 0.4823, 0.742, 0.1512], ["O", "4e", 0.2229, 0.0145, 0.4164], ["N", "4e", 0.1582, 0.1236, 0.9351], ["S", "4e", 0.0887, 0.6555, 0.9664], ["S", "4e", 0.3738, 0.5989, 0.7753]], "relaxed_in": "r²SCAN+rVV10", "starting_structure": "a measured one from the Crystallography Open Database"}, "ground_state": {"method": "r²SCAN+rVV10", "program": "our DFT code", "energy_above_hull_meV_per_atom": 289, "magnetic_order": "none"}, "run_times": {"this_property": ["Our DFT code, r²SCAN+rVV10 single point with Bader charges (60 atoms, 56 k-points): 52 s on 16 vCPUs (Intel Xeon)."]}}